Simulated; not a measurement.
{"formula": "Zr6CuZn", "space_group": "Pm-3", "property": "magnetic moments under pressure", "method": {"name": "r²SCAN, from cells of slightly less and more volume with the shape and atoms relaxed, at 0 K", "program": "dft", "known_error": "In our tests of r²SCAN on three strongly magnetic metals, the net moment's fall with pressure was within 12% of the measured one in two of them, but three times too small in YFe₂, and in 29 crystals whose d ln m/d ln V was 1 or more, another meta-GGA found no magnetic order in half, and typically differed by a factor of two in the rest."}, "caution": "The crystal's structure or ground state is in some doubt; see the notes after the results.", "structure": {"cell": {"a": 5.459}, "sites": [["Zr", "6f", 0.2481, 0, 0.5], ["Cu", "1a", 0, 0, 0], ["Zn", "1b", 0.5, 0.5, 0.5]], "relaxed_in": "r²SCAN", "starting_structure": "a calculated one from the Alexandria database"}, "values": {"log_moment_slope_with_log_volume": 3.41, "hydrostatic_bulk_modulus_GPa": 102}, "ground_state": {"method": "r²SCAN", "program": "dft", "energy_above_hull_meV_per_atom": 77, "magnetic_order": "ferromagnetic", "kind_of_order_is_decided_in_this_method": false}, "notes_on_the_results": {"notes": ["With 2% less and more volume (steps of 0.02 in ln V), and the shape and atoms relaxed, in the same magnetic order, the pressure changes by +2.11 and −1.96 GPa, which is a bulk modulus of 102 GPa.", "The integral of the spin density's size, which is 0.09 μB per atom, changes by −8.46% when squeezed and by +5.19% when stretched, so d ln m/d ln V is 3.41. The net moment changes by −0.049 and +0.030 μB per formula unit.", "The remaining notes are on the crystal's structure and ground state.", "DFT often gives a metal weak moments that the real one lacks, so this one's may not be real."]}, "run_times": {"this_property": ["r²SCAN relaxation in a fixed cell, 3 runs (8 atoms, 9×9×9 k-mesh, spin-polarised): from 8 s to 17 s (both of those: 3 steps) on 16 vCPUs, summing to 40 s."]}}